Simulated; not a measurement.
{"formula": "V3Se4", "space_group": "C2/m", "property": "dilute substitutional solute", "of": {"solute": "Mn"}, "method": {"name": "r²SCAN supercell, relaxed in a fixed cell and corrected for its strain", "program": "dft", "known_error": "In pure non-magnetic metals, plain r²SCAN missed 22 measured heats of solution by 0.13 eV on average and up to 0.5, 32 changes of volume by 0.6 Å³ and up to 3.8, with transition metals' the worst, and 18 bindings with a vacancy by 0.07 eV and up to 0.2, and all three heats at saturation were 0.3 to 0.7 eV too high; no compound was checked; no magnet was checked in this functional."}, "notes": ["One atom of Mn took the place of one of V or Se in an antiferromagnetic supercell of 56 atoms that repeats every 9.7 Å, and the atoms were relaxed in the fixed cell. Each of four unlike sites was calculated.", "An element's sites are numbered in the order in which the structure lists them.", "The remaining notes are on the crystal's structure and ground state.", "r²SCAN can give a metal moments that are too large, or that the real one lacks, and can choose the wrong order.", "r²SCAN's large moments on V made several metals' volumes over 5% too large in our tests."], "caution": "Some of these results are doubtful; see the notes after them.", "values": {"replaces": "V", "site": ["V", "2a", 0, 0, 0], "heat_of_solution_from_its_element_eV": -1.4, "chemical_potential_of_the_replaced_atom_for_that_heat_from_its_element_eV": -1.92, "heat_of_solution_at_saturation_eV": 0.09, "change_of_volume_Å3_per_solute_atom": 3.4, "solute_moment_μB": 4.2}, "structure": {"cell": {"a": 13.303, "b": 3.601, "c": 6.352, "beta": 116.88}, "sites": [["V", "2a", 0, 0, 0], ["V", "4i", 0.2571, 0, 0.2914], ["Se", "4i", 0.1146, 0, 0.4479], ["Se", "4i", 0.3647, 0, 0.0257]], "relaxed_in": "r²SCAN", "starting_structure": "a measured one from the Crystallography Open Database"}, "ground_state": {"method": "r²SCAN", "program": "dft", "energy_above_hull_meV_per_atom": 0, "magnetic_order": "antiferromagnetic"}, "notes_on_the_results": {"notes": ["Its heat of solution on V1 is −1.40 eV, counted from antiferromagnetic δ-Mn (space group Im-3m, lower in r²SCAN than its usual form), so dissolving it gives off heat. That is for the growth of the host that favours the solute most, with a chemical potential, counted from the element at 0 K, of −1.92 eV for V, in equilibrium with solid V₅Se₈ from the Materials Project. The heat would be −1.16 eV on V2, 1.95 eV on Se1 and 2.29 eV on Se2, in the growth that favours each. So those differences needn't be site preferences. The Mn prefers the site of V1 to that of Se1 by 3.94 eV where the host is grown poorest in V, and the site of V1 to that of Se1 by 2.57 eV where it is poorest in Se. At saturation the heat on V1 is 0.09 eV, with chemical potentials, counted from the elements at 0 K, of −1.49 eV for Mn and −1.92 eV for V, in equilibrium with solid MnSe from the Materials Project and solid V₅Se₈ from the Materials Project. The higher the heat at saturation, the less dissolves.", "With the Mn on V1, relaxing moves the nearest atoms: 6 Se by 0.04 Å outwards. The Mn stays on the site, and as nearest neighbours has 6 Se at 2.59 to 2.65 Å and 2 V at 3.06 Å. By the cell's stress and the host's bulk modulus, each atom of Mn would swell the crystal by 3.4 Å³, or 18% of a mean atom's volume. The Mn has a moment of 4.19 μB. A real solute's may fluctuate or be screened, which this calculation can't show, and its size and heat depend on it. The cell has a net moment of 6.96 μB, along the solute's.", "On V2 the Mn would change the volume by +2.7 Å³, has a moment of 4.02 μB, and has 6 Se at 2.49 to 2.70 Å. On Se1 it would change the volume by −1.0 Å³, ends 0.99 Å off the site, has a moment of 4.23 μB, and has 3 V at 2.65 to 3.16 Å and 3 Se at 2.66 to 2.99 Å. On Se2 it would change the volume by +4.7 Å³, ends 1.72 Å off the site, has a moment of 4.21 μB, and has 4 Se at 2.60 to 2.76 Å and 3 V at 2.74 to 3.07 Å.", "No site between the atoms was calculated. Each cell was relaxed again after the Mn had been pushed 0.3 Å off its place, so that no symmetry could hold it. That gained no more than 0.02 eV. A lower form may still have been missed. Zero-point motion and the entropy of vibrations are left out.", "Only the neutral solute was calculated. The host's bands only touch or overlap slightly, so the real crystal may have a gap, and a charged solute may then cost less.", "The remaining notes are on the crystal's structure and ground state.", "Its volume ends 6% larger than in the measured structure from which it began, which is beyond the usual error.", "In its magnetic order, a distortion strains the crystal by up to 1.1% and shifts atoms by up to 0.04 Å, which is averaged out in the structure that is given.", "The ground state's bands, in r²SCAN, touch or overlap only slightly, and that functional can close a real gap."]}, "run_times": {"this_property": ["Choice of a supercell: 2 s on 16 vCPUs (Intel Xeon).", "r²SCAN single point (14 atoms, 600 k-points, spin-polarised): 47 s on 16 vCPUs (AMD EPYC).", "r²SCAN single point, 14 runs (spin-polarised): from 50 s (14 atoms, 600 k-points) to 10 min (56 atoms, 150 k-points) on 16 vCPUs (AMD EPYC), summing to 48 min.", "r²SCAN relaxation in a fixed cell, 14 runs (56 atoms, 18 k-points, spin-polarised): from 71 s (4 steps) to 7.7 min (13 steps) on 16 vCPUs, summing to 48 min.", "Together these used 26 vCPU-hours.", "Its runs, timed or not, include those on the perfect crystal, but not any shared ones behind its elements' energies and its competing phases."]}}